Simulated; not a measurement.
{"formula": "Y2ZnSe4", "space_group": "Fd-3m", "property": "surface energy and band edges", "of": {"face": "(1 1 0)", "terminations": ["YSe2, with YZnSe2 at 2.02 Å beneath it as cut", "YZnSe2, with YSe2 at 2.02 Å beneath it as cut"]}, "method": {"name": "r²SCAN+rVV10 on a slab", "program": "dft"}, "notes": ["The cut breaks 8.7 Y–Se (2.84 Å) and 2.2 Zn–Se (2.49 Å) bonds per nm², for the two new faces together.", "The slab's two sides differ, so its energy and stress are their means, and any pair of numbers is in the order of the terminations.", "The slab is bare and stoichiometric. A learned potential (PET-OMat) chose its cut.", "The remaining notes are on the crystal's structure and ground state.", "A real form can lie above another if it is made at high pressure or temperature. DFT can also misrank two forms, as r²SCAN puts rutile above anatase, and hcp Co above bcc."], "caution": "Some of these results are doubtful; see the notes after them.", "values": {"mean_surface_energy_J_per_m2": null, "ionisation_energy_eV": null, "electron_affinity_eV": null}, "structure": {"origin_choice": 2, "cell": {"a": 11.412}, "sites": [["Y", "16c", 0, 0, 0], ["Zn", "8b", 0.375, 0.375, 0.375], ["Se", "32e", 0.2492, 0.2492, 0.2492]], "relaxed_in": "r²SCAN+rVV10", "starting_structure": "a calculated one from the Materials Project", "slab": {"atoms": 70, "thickness_A": 20.2, "surface_cell": {"a": 8.07, "b": 11.41, "gamma": 90.0}}}, "ground_state": {"method": "r²SCAN+rVV10", "program": "dft", "energy_above_hull_meV_per_atom": 47, "magnetic_order": "none"}, "notes_on_the_results": {"notes": ["As cut, the slab seems to have an electric field inside, from a polar cut or from charge that passes between its sides, and it wasn't relaxed. Another termination of this face needn't have one. Such a field tilts a slab's levels, and makes its energy depend on its thickness. So its figures are unreliable, and none is given as a value.", "The remaining notes are on the crystal's structure and ground state.", "Another structure of this formula, one built by analogy with a form of Y₂ZnS₄, in space group Pnma, lies 24 meV per atom below the crystal.", "At its size, the gap in r²SCAN+rVV10 is typically 20 to 40% too narrow, by our tests, and can be under half the real one."], "on_the_method": {"known_error": "None applies, since it gives no value."}}, "run_times": {"this_property": ["The learned potential PET-OMat, first guess at the structure, which DFT may not use (14 atoms): 9 s on 4 vCPUs (Intel Xeon).", "The learned potential PET-OMat, screening and relaxations of candidate slabs, 3 runs (at most 128 atoms): from 1.8 min (1 face) to 6.6 min (8 faces) on 16 vCPUs (AMD EPYC), summing to 10 min.", "r²SCAN+rVV10 single point, 22 runs: from 19 s (42 atoms, 4 k-points, cell with vacuum) to 6.1 min (84 atoms, 28 k-points, cell with vacuum) on 16 vCPUs (AMD EPYC), summing to 35 min.", "r²SCAN+rVV10 single point, 2 runs (14 atoms): 40 s (96 k-points) and 45 s (108 k-points) on 4 vCPUs (Intel Xeon).", "r²SCAN+rVV10 relaxation in a fixed cell, 6 runs (6 k-points, cell with vacuum): from 53 s (42 atoms, 6 steps) to 4.5 min (84 atoms, 10 steps) on 16 vCPUs (AMD EPYC), summing to 11 min.", "r²SCAN+rVV10 single point with band energies, 3 runs (bands at 14 k-points, cell with vacuum): from 2.5 min (70 atoms, 12 k-points) to 4.6 min (84 atoms, 8 k-points) on 16 vCPUs (AMD EPYC), summing to 9.7 min.", "r²SCAN+rVV10 single point with band energies (14 atoms, 4×4×4 k-mesh, bands at 1 k-point): 16 s on 4 vCPUs (Intel Xeon).", "HSE06 single point (14 atoms, 4×4×4 k-mesh): 30 s on 16 vCPUs (Intel Xeon).", "HSE06 single point, 3 runs (cell with vacuum): from 2.2 min (56 atoms, 2 k-points) to 3.0 min (56 atoms, 4 k-points) on 16 vCPUs (AMD EPYC), summing to 7.5 min.", "Together these used 20 vCPU-hours.", "These runs were for 6 cuts of its faces together."]}}